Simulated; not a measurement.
{"formula": "CdIn4P4Se", "space_group": "R3m", "property": "point defect", "of": {"defect": "P on Se's site"}, "method": {"name": "HSE06 supercell at one k-point, with the atoms held where r²SCAN+rVV10 left them after a search in PBEsol, and corrected for its size", "program": "VASP 6.6.1, with our DFT code for the band gap and the permittivities, and pydefect 0.10.1 for the correction"}, "notes": ["Charges from +1 to −1 were calculated, in a supercell of 70 atoms whose images lie 11.1 Å apart. There, at one mean-value k-point, away from Γ, VASP relaxed ten defect structures with PBEsol, and then, with r²SCAN+rVV10, the best at each charge that the defect held. A relaxation stops, often at its first step in the second functional, once it is predicted to gain under 4 meV more in the first or 8 meV in the second, and that gain is counted. One that runs out of steps may have up to 50 meV left. The size correction (after Kumagai and Oba) uses a static permittivity of 12.1 to 12.2 by axis.", "Only the nearest neighbours are listed, so longer bonds may be left out.", "A shallow level's depth isn't the hybrid's own, since the model takes its mass and permittivity from the study in r²SCAN."], "caution": "Some of these results are doubtful; see the notes after them.", "values": {"host_band_gap_eV": 1.25, "stable_charges": [0, -1], "transition_levels": [{"charges": "0/-1", "above_valence_band_eV": 0.06, "below_conduction_band_eV": 1.19, "kind": "shallow acceptor"}]}, "structure": {"cell": {"a": 4.178, "c": 51.618}, "sites": [["Cd", "3a", 0, 0, 0], ["In", "3a", 0, 0, 0.1957], ["In", "3a", 0, 0, 0.3977], ["In", "3a", 0, 0, 0.5945], ["In", "3a", 0, 0, 0.7967], ["P", "3a", 0, 0, 0.0484], ["P", "3a", 0, 0, 0.2455], ["P", "3a", 0, 0, 0.4475], ["P", "3a", 0, 0, 0.8464], ["Se", "3a", 0, 0, 0.645]], "relaxed_in": "r²SCAN+rVV10", "starting_structure": "a calculated one, made by putting other elements into a structure from the Materials Project or the Crystallography Open Database and relaxing it with the learned potential PET-OMat"}, "ground_state": {"method": "r²SCAN+rVV10", "program": "our DFT code", "energy_above_hull_meV_per_atom": 11, "magnetic_order": "none"}, "notes_on_the_results": {"notes": ["VASP then ran HSE06 on two of the defect's structures and on the perfect cell, with the atoms held. Those are the states that were stable in r²SCAN or might become so, and the hybrid hasn't tested any other charge. The valence-band top is the perfect cell's highest level, moved by r²SCAN's step from its k-point to the true top, and the gap of 1.2 eV is HSE06's by our DFT code.", "As the Fermi level rises through the gap, the defect's charge goes from 0 to −1. (0/−1) is shallow: no deeper state of its hole was found, and a hydrogen-like model with a calculated band mass of 0.61 free-electron masses binds it by roughly 0.056 eV. No positive state was found to be stable in the gap.", "Counting from the valence-band top, the study from r²SCAN+rVV10's energies, in the same gap, has (0/−1) shallow, about 0.056 eV from the valence-band top by a hydrogen-like model.", "At a charge of −1, it has 1 In at 2.47 Å and 3 Cd at 2.49 Å, where Se had 1 In at 2.61 Å and 3 Cd at 2.66 Å.", "In HSE06 some of the charge is in a band at a charge of 0, so that state is left out.", "These further numbers aren't settled. A state at a charge of 0 isn't counted, since some of the charge is in a band. If it is counted, then by HSE06's own states, at 0 and −1, (0/−1) lies 0.12 eV above the valence-band top. The energy of so spread a hole depends on the cell. At its one k-point, the perfect crystal's highest filled level lies 0.15 eV below the valence-band top, and the hole gains up to 0.07 eV by exchange with itself.", "The remaining notes are on the crystal's structure and ground state.", "At its size, the gap in r²SCAN+rVV10 is typically 20 to 40% too narrow, by our tests, and can be under half the real one."], "on_the_method": {"known_error": "This sort of defect wasn't checked systematically, but donors' levels deeper than 0.1 eV were 0.3 eV from measured ones on average, and anion vacancies' 0.5 eV."}}, "run_times": {"this_property": ["Our DFT code, r²SCAN single point, 2 runs (10 atoms): 10 s (49 k-points) and 15 s (196 k-points) on 4 vCPUs.", "Our DFT code, r²SCAN single point with band energies, 2 runs (10 atoms, 121 k-points): 14 s (bands at 3 k-points) and 24 s (bands at 72 k-points) on 4 vCPUs (AMD EPYC).", "Our DFT code, HSE06 single point with band energies (10 atoms, 100 k-points, bands at 1 k-point): 2.1 min on 16 vCPUs (AMD EPYC).", "Our DFT code, r²SCAN single point with band energies (10 atoms, 100 k-points, bands at 4 k-points): 13 s on 4 vCPUs (AMD EPYC).", "Our DFT code, r²SCAN DFPT Γ-point phonons, permittivity and Born charges with their ground state (10 atoms, 121 k-points, 484-point k-mesh for the density and further k-points of its own for the field's response): 2.1 min on 16 vCPUs (AMD EPYC).", "pydefect, finite-size charge corrections, 10 runs: 2 to 4 s each on 4 vCPUs (AMD EPYC), summing to 29 s.", "Its runs, timed or not, include those on the perfect crystal, and the semilocal search for the defect's structures."]}}